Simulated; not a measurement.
{"formula": "Zr4NiIr", "space_group": "I422", "property": "plasma frequency and Fermi velocity", "method": {"name": "r²SCAN", "program": "The DFT code and BoltzTraP2 26.3.1", "known_error": "In our tests on 28 metals, its plasma frequencies missed the measured ones by 13% in the median and were mostly too high, most of all in the magnets Fe and FeSn, at 1.7 and 2.6 times the measured."}, "notes": ["BoltzTraP2 interpolated the bands from 1063 irreducible k-points. The sums over the Fermi surface are at 300 K, without spin–orbit coupling. The plasma frequency is Drude's, unscreened. All electrons are taken to have one mean free path λ, which isn't calculated. Correlations that make electrons heavier are left out."], "structure": {"cell": {"a": 6.506, "c": 5.45}, "sites": [["Zr", "8j", 0.3342, 0.8342, 0.25], ["Ni", "2a", 0, 0, 0], ["Ir", "2b", 0, 0, 0.5]], "relaxed_in": "r²SCAN", "starting_structure": "a calculated one, made by putting other elements into a structure from the Materials Project or the Crystallography Open Database and relaxing it with the learned potential PET-OMat"}, "values": {"plasma_frequency_eV": 3.08, "rms_fermi_velocity_1e5_m_per_s": 2.45, "resistivity_times_mean_free_path_1e-16_ohm_m2": 13.7, "lowest_plasma_frequency_eV": 2.86, "highest_plasma_frequency_eV": 3.19, "resistivity_times_mean_free_path_along_best_axis_1e-16_ohm_m2": 12.7, "resistivity_times_mean_free_path_along_worst_axis_1e-16_ohm_m2": 16.0}, "ground_state": {"method": "r²SCAN", "program": "dft", "energy_above_hull_meV_per_atom": 18, "magnetic_order": "none"}, "notes_on_the_results": {"notes": ["The plasma frequency is 3.19 eV in the ab plane and 2.86 along c, with a root mean square of 3.08. On their own k-mesh, these sums have 1.16 states per eV and atom at the Fermi level.", "The resistivity times λ is 12.7 × 10⁻¹⁶ Ω m² in the ab plane and 16.0 along c, with a harmonic mean of 13.7."]}, "run_times": {"this_property": ["r²SCAN single point with band energies, 2 runs (6 atoms, 360 k-points): 12 s (bands at 75 k-points) and 25 s (bands at 163 k-points) on 4 vCPUs (AMD EPYC).", "r²SCAN single point with band energies, 5 runs (6 atoms, 360 k-points): from 11 s (bands at 320 k-points) to 34 s (bands at 1,063 k-points) on 16 vCPUs (AMD EPYC), summing to 87 s.", "BoltzTraP2, band interpolation and Boltzmann transport, 4 runs (6 atoms, 6 bands): from 3 s (75 irreducible k-points) to 10 s (1,063 irreducible k-points) on 4 vCPUs (AMD EPYC), summing to 22 s.", "Together these used 27 vCPU-minutes."]}}